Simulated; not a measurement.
{"formula": "Pt6ZnAl", "space_group": "P4/mmm", "property": "relaxed structure and formation energy", "method": {"name": "r²SCAN", "program": "our DFT code", "known_error": "On alloys and other crystals with few anions or none in our tests, it missed measured formation enthalpies by 0.05 eV per atom and volumes by 1.5% on average. Its competing phases and elements may have used any of our builds. Put on one zero, their energies agreed within 0.13 meV per atom in nine of ten, but about one magnetic run in fifty ended in another state."}, "notes": ["A learned potential took the relaxation's first steps, and DFT finished it. No distortion of lower symmetry was looked for, except any that an order of spins or orbitals brings, so the crystal may be unstable against one.", "The values with spin–orbit coupling rest on a further run, with no atom moved. All the others leave it out. In our tests on six compounds, our DFT code and VASP differed by 0.01 eV per atom on average in the coupling's effect on the formation energy.", "The hull is built from a list of measured and predicted phases of these elements, in the same method. Most of those were relaxed by a learned potential and then loosely by DFT, which in a few left the potential's cell as it was.", "In our tests the cohesive energies of 22 transition metals missed by 0.4 eV per atom on average, and a compound carries its elements' errors in proportion.", "The states at the Fermi level are averaged over about 0.1 eV.", "A label such as Pt1 counts that element's sites, in the structure's order.", "The formation energy is relative to fcc Pt, hcp Zn and fcc Al.", "Our list of phases has no other structure of this formula, so none was compared."], "values": {"formation_energy_eV_per_atom": -0.544, "energy_above_hull_meV_per_atom": 7, "cohesive_energy_eV_per_atom": 5.44, "band_gap_eV": 0.0, "states_at_fermi_level_per_eV_per_atom": 0.74, "unenhanced_sommerfeld_coefficient_mJ_per_K2_per_mol_of_atoms": 1.73, "density_g_per_cm3": 17.78, "volume_Å3_per_atom": 14.74, "magnetic_order": "none", "formation_energy_with_spin_orbit_eV_per_atom": -0.517, "band_gap_with_spin_orbit_eV": 0.0, "states_at_fermi_level_with_spin_orbit_per_eV_per_atom": 0.78, "dimensions_of_bonding": 3, "is_polar": false, "nearest_neighbours_Å": {"Pt–Al": 2.74, "Pt–Pt": 2.74, "Pt–Zn": 2.75}, "neighbours": {"Pt1": "4 Zn at 2.75 Å and 8 Pt at 2.77 Å [cuboctahedron]", "Pt2": "8 Pt at 2.74 Å and 4 Al at 2.75 Å [cuboctahedron]", "Pt3": "8 Pt (2 at 2.74, 4 at 2.75 and 2 at 2.77 Å), 2 Al at 2.74 Å and 2 Zn at 2.77 Å [cuboctahedron]", "Zn": "12 Pt (4 at 2.75 and 8 at 2.77 Å) [cuboctahedron]", "Al": "12 Pt (8 at 2.74 and 4 at 2.75 Å) [cuboctahedron]"}, "shortest_distances_of_other_pairs_Å": {"Zn–Al": 3.89, "Zn–Zn": 3.89, "Al–Al": 3.89}, "lowest_mixture_of_other_formulas": [{"formula": "Pt3Al", "space_group": "P4/mbm", "share_of_atoms": 0.5, "formation_energy_eV_per_atom": -0.736, "structure_is_from": "the Materials Project"}, {"formula": "Pt3Zn", "space_group": "Pm-3m", "share_of_atoms": 0.5, "formation_energy_eV_per_atom": -0.364, "structure_is_from": "the Materials Project"}], "energy_above_that_mixture_meV_per_atom": 7}, "structure": {"cell": {"a": 3.895, "c": 7.773}, "sites": [["Pt", "1a", 0, 0, 0], ["Pt", "1b", 0, 0, 0.5], ["Pt", "4i", 0, 0.5, 0.2528], ["Zn", "1c", 0.5, 0.5, 0], ["Al", "1d", 0.5, 0.5, 0.5]], "relaxed_in": "r²SCAN", "before_relaxation": {"source": "a calculated one from the Alexandria database", "space_group": "P4/mmm", "cell": {"a": 3.928, "c": 7.841}, "sites": [["Pt", "1a", 0, 0, 0], ["Pt", "1b", 0, 0, 0.5], ["Pt", "4i", 0, 0.5, 0.2531], ["Zn", "1c", 0.5, 0.5, 0], ["Al", "1d", 0.5, 0.5, 0.5]]}}, "notes_on_the_results": {"notes": ["The relaxed crystal is itself among the listed phases, one from Alexandria.", "No lower state came from starting with parallel or opposed spins."]}, "run_times": {"relaxation_and_ground_state": ["The learned potential PET-MAD, first guess at the structure, which DFT may not use (8 atoms): 12 s on 4 vCPUs (AMD EPYC).", "Our DFT code, r²SCAN single point, 11 runs (8 atoms): from 9 s (294 k-points, light settings) to 17 s (810 k-points) on 4 vCPUs (AMD EPYC), summing to 2.2 min.", "Our DFT code, r²SCAN relaxation (8 atoms, 300 k-points, 5 steps): 16 s on 4 vCPUs (AMD EPYC).", "Our DFT code, r²SCAN single point with band energies (8 atoms, 384 k-points, bands at 175 k-points): 19 s on 4 vCPUs (AMD EPYC).", "Our DFT code, r²SCAN single point with density of states (8 atoms, 144 k-points, 1,152-point k-mesh for the density of states): 11 s on 4 vCPUs (AMD EPYC).", "Our DFT code, r²SCAN+SOC single point with density of states (8 atoms, 144 k-points, 1,152-point k-mesh for the density of states): 16 s on 16 vCPUs (AMD EPYC).", "Together these used 17 vCPU-minutes."]}}